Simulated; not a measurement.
{"formula": "BaPdPtBi2", "space_group": "P2_1/m", "property": "optical response and colour of a metal", "method": {"name": "r²SCAN+rVV10", "program": "dft", "known_error": "In our tests on 21 metals, its reflectance near 633 nm missed the measured one by 4 percentage points in the median, but by 19 to 28 in copper, TiN and AuAl₂, and in an earlier test by 38 in VN."}, "notes": ["The spectrum is that of independent particles, without local fields or spin–orbit coupling. The free electrons' damping isn't calculated, but taken as 0.1 eV. The transitions between bands are smeared by 0.1 eV, and their lifetimes, which would smooth peaks and dips, are left out.", "A reflectance is a flat surface's at normal incidence, and the colour is that of its mirror reflection in daylight. They and ε are means over polarisations. The film is free-standing and has that mean ε, and the sunlight is AM1.5G. The sphere is far smaller than the wavelength, and a value for a range is a mean over photon energy.", "The lowest plasmon is taken as the first energy at which ε₁ rises through zero with an ε₂ under 2, or under 5 if that zero is sharp. The strongest peak of energy loss can lie far higher. Over 8 eV ε₁ often grazes zero, so the plasmon can be many eV wide, and another zero could have counted. Its energy hasn't been tested against measurement."], "values": {"unscreened_plasma_energy_of_free_electrons_eV": 3.89, "least_unscreened_plasma_energy_over_polarisations_eV": 2.29, "polarisation_of_plasmon_and_onset": "in the direction in which the crystal conducts best", "lowest_plasmon_eV": 11.09, "interband_onset_eV": null, "reflectance_percent": {"450 nm": 39, "550 nm": 42, "633 nm": 49, "650 nm": 50}, "permittivity_at_633_nm": {"ε1": -1.4, "ε2": 12}, "interband_ε2": {"0.5 eV": 69, "0.75 eV": 41, "1 eV": 26, "1.25 eV": 17, "1.5 eV": 13, "2 eV": 12, "3 eV": 9.8, "5 eV": 7.5}, "plasmonic_quality_−ε1/ε2_at_633_nm": 0.12, "colour_CIELAB": {"L*": 71, "a*": 6, "b*": 5, "C*": 8}, "sunlight_absorbed_by_an_opaque_piece_percent": 44, "daylight_through_a_10_nm_film_percent": 42, "width_of_hyperbolic_range_eV": 0.0, "absorption_of_a_small_sphere_in_water_um2_per_um3": {"400 to 700 nm": 22, "700 to 1350 nm": 7.6}, "mean_interband_ε2_from_800_to_2500_nm": 30}, "structure": {"cell": {"a": 5.007, "b": 4.834, "c": 10.748, "beta": 92.08}, "sites": [["Ba", "2e", 0.2382, 0.25, 0.2421], ["Pd", "2e", 0.2564, 0.25, 0.6256], ["Pt", "2e", 0.8225, 0.25, 0.0015], ["Bi", "2e", 0.3057, 0.25, 0.8841], ["Bi", "2e", 0.7498, 0.25, 0.503]], "relaxed_in": "r²SCAN+rVV10", "starting_structure": "a calculated one, made by putting other elements into a structure from the Materials Project or the Crystallography Open Database and relaxing it with the learned potential PET-OMat"}, "ground_state": {"method": "r²SCAN+rVV10", "program": "dft", "energy_above_hull_meV_per_atom": 23, "magnetic_order": "none"}, "notes_on_the_results": {"notes": ["The free electrons' plasma energy is 3.89 eV (4.5 along b, 4.4 nearly perpendicular to the bc plane and 2.3 at 3° from c). The plasmon is given for light polarised in the direction in which the crystal conducts best. That polarisation's ε₁ first rises through zero at 2.27 eV, but with an ε₂ of 8.0 that is too damped to count as a plasmon. The lowest zero that is sharp, or has little loss, is the plasmon at 11.09 eV.", "For light polarised in the direction in which the crystal conducts best, the ε₂ of the transitions between bands is already over 1 at 0.3 eV, the lowest energy that is looked at, so no onset is given. A clear window, in which it stays under 1 just above the plasmon, is looked for only where the plasmon lies under 5 eV.", "At 633 nm, by axis, ε is −3.3 + 10i at 13° from a, −3.3 + 9.2i along b and 2.5 + 15i at 15° from c. Depending on the polarisation, the reflectance runs from 47 to 50%, a contrast of 3 points.", "The absorption of a small sphere of it in water has no strong, clear peak between 0.5 and 5 eV, but rises to 60 μm² per μm³ by 5 eV. The sphere's plasmon needs ε₁ near −3.5 and a small ε₂.", "From 4.08 eV to 5.55 eV, ε₁ is negative for one polarisation and positive for another, and that is the widest of several such stretches. But to count as hyperbolic it has to be larger in size than ε₂ in both, and no such range is 0.05 eV wide. Within that stretch it comes nearest at 4.84 eV, where ε is −1.1 + 6.9i at 10° from a and 1.9 + 8.8i at 13° from c.", "The remaining notes are on the crystal's structure and ground state.", "The crystal lies 23 meV per atom above another structure of this formula, one from OQMD in space group P2_1/m too but with its atoms arranged differently."]}, "run_times": {"this_property": ["r²SCAN+rVV10 single point with independent-particle optics (10 atoms, 252 k-points, 126-point k-mesh for the optics, 180 bands, k·p interpolation between the k-points): 60 s on 16 vCPUs (AMD EPYC)."]}}